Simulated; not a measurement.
{"formula": "ScCuSi3", "space_group": "P2/m", "property": "relaxed structure and formation energy", "method": {"name": "r²SCAN", "program": "dft", "known_error": "On alloys and other crystals with few anions or none in our tests, it missed measured formation enthalpies by 0.05 eV per atom and volumes by 1.5% on average. Its competing phases and elements may have used any of our builds. Put on one zero, their energies agreed within 0.13 meV per atom in nine of ten, but about one magnetic run in fifty ended in another state."}, "notes": ["A learned potential took the relaxation's first steps, and DFT finished it. No distortion of lower symmetry was looked for, except any that an order of spins or orbitals brings, so the crystal may be unstable against one.", "The hull is built from a list of measured and predicted phases of these elements, in the same method. Most of those were relaxed by a learned potential and then loosely by DFT, which in a few left the potential's cell as it was.", "In our tests the cohesive energies of 22 transition metals missed by 0.4 eV per atom on average, and a compound carries its elements' errors in proportion.", "The states at the Fermi level are averaged over about 0.1 eV.", "A label such as Si1 counts that element's sites, in the structure's order.", "The formation energy is relative to hcp Sc (ferromagnetic in r²SCAN, unlike the real metal; the moments lower that metal by about 40 meV per Sc atom), fcc Cu and diamond Si.", "Our list of phases has no other structure of this formula, so none was compared."], "structure": {"cell": {"a": 4.047, "b": 3.808, "c": 10.442, "beta": 100.37}, "sites": [["Sc", "2m", 0.1716, 0, 0.3435], ["Cu", "2n", 0.3388, 0.5, 0.7723], ["Si", "2m", 0.4758, 0, 0.1094], ["Si", "2n", 0.0892, 0.5, 0.1143], ["Si", "2n", 0.278, 0.5, 0.5554]], "relaxed_in": "r²SCAN", "before_relaxation": {"source": "a calculated one from the Alexandria database", "space_group": "P2/m", "cell": {"a": 4.046, "b": 3.824, "c": 10.537, "beta": 100.32}, "sites": [["Sc", "2m", 0.1745, 0, 0.3436], ["Cu", "2n", 0.3427, 0.5, 0.7717], ["Si", "2m", 0.4741, 0, 0.1086], ["Si", "2n", 0.0841, 0.5, 0.1135], ["Si", "2n", 0.2779, 0.5, 0.5558]]}}, "values": {"formation_energy_eV_per_atom": -0.337, "energy_above_hull_meV_per_atom": 109, "cohesive_energy_eV_per_atom": 4.72, "band_gap_eV": 0.0, "states_at_fermi_level_per_eV_per_atom": 0.17, "unenhanced_sommerfeld_coefficient_mJ_per_K2_per_mol_of_atoms": 0.41, "density_g_per_cm3": 4.04, "volume_Å3_per_atom": 15.83, "magnetic_order": "none", "dimensions_of_bonding": 3, "is_polar": false, "nearest_neighbours_Å": {"Cu–Si": 2.23, "Sc–Si": 2.89}, "neighbours": {"Sc": "9 Si at 2.89 to 3.03 Å and 4 Cu (2 at 2.91 and 2 at 3.14 Å)", "Cu": "5 Si at 2.23 to 2.40 Å and 4 Sc (2 at 2.91 and 2 at 3.14 Å)", "Si1": "2 Cu at 2.32 Å, 3 Si (1 at 2.33 and 2 at 2.47 Å) and 1 Sc at 2.93 Å", "Si2": "2 Cu at 2.27 and 2.40 Å, 3 Si (1 at 2.37 and 2 at 2.47 Å) and 2 Sc at 3.03 Å", "Si3": "1 Cu at 2.23 Å, 2 Si at 2.31 and 2.34 Å and 6 Sc (2 at 2.89, 2 at 2.96 and 2 at 2.98 Å)"}, "shortest_distances_of_other_pairs_Å": {"Sc–Sc": 3.77, "Cu–Cu": 3.81}, "lowest_mixture_of_other_formulas": [{"formula": "Sc3Cu4Si4", "space_group": "Immm", "share_of_atoms": 0.55, "formation_energy_eV_per_atom": -0.652, "structure_is_from": "the Materials Project"}, {"formula": "Si", "share_of_atoms": 0.35}, {"formula": "ScSi", "space_group": "Cmcm", "share_of_atoms": 0.1, "formation_energy_eV_per_atom": -0.87, "structure_is_from": "the Materials Project"}], "energy_above_that_mixture_meV_per_atom": 109}, "notes_on_the_results": {"notes": ["No lower state came from starting with parallel spins.", "Its electrons could fill whole bands, but these overlap the next by at least 0.85 eV."]}, "run_times": {"relaxation_and_ground_state": ["The learned potential PET-MAD, first guess at the structure, which DFT may not use (10 atoms): 14 s on 4 vCPUs (AMD EPYC).", "r²SCAN single point, 2 runs (10 atoms): 17 s (210 k-points, light settings) and 19 s (60 k-points, spin-polarised) on 4 vCPUs (Intel Xeon).", "r²SCAN single point, 3 runs (10 atoms): from 5 s (560 k-points) to 16 s (210 k-points, spin-polarised, light settings) on 16 vCPUs, summing to 27 s.", "r²SCAN relaxation, 2 runs (10 atoms): 8 s (560 k-points, 4 steps) and 12 s (240 k-points, 5 steps) on 16 vCPUs.", "r²SCAN single point with band energies (10 atoms, 288 k-points, bands at 399 k-points): 6 s on 16 vCPUs (AMD EPYC).", "Together these used 17 vCPU-minutes."]}}